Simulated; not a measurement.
{"formula": "ZrNi9Sb2", "space_group": "P4/mmm", "property": "relaxed structure and formation energy", "method": {"name": "r²SCAN", "program": "dft", "known_error": "On alloys and other crystals with few anions or none in our tests, it missed measured formation enthalpies by 0.05 eV per atom and volumes by 1.5% on average. Its competing phases and elements may have used any of our builds. Put on one zero, their energies agreed within 0.13 meV per atom in nine of ten, but about one magnetic run in fifty ended in another state."}, "notes": ["A learned potential took the relaxation's first steps, and DFT finished it. No distortion of lower symmetry was looked for, except any that an order of spins or orbitals brings, so the crystal may be unstable against one.", "The values with spin–orbit coupling rest on a further run, with no atom moved. All the others leave it out.", "The hull is built from a list of measured and predicted phases of these elements, in the same method. Most of those were relaxed by a learned potential and then loosely by DFT, which in a few left the potential's cell as it was.", "In our tests the cohesive energies of 22 transition metals missed by 0.4 eV per atom on average, and a compound carries its elements' errors in proportion.", "The states at the Fermi level are averaged over about 0.1 eV.", "A label such as Ni1 counts that element's sites, in the structure's order.", "The formation energy is relative to ω-Zr (lower in r²SCAN than its usual form), ferromagnetic fcc Ni and rhombohedral Sb.", "Our list of phases has no other structure of this formula, so none was compared."], "values": {"formation_energy_eV_per_atom": -0.198, "energy_above_hull_meV_per_atom": 54, "cohesive_energy_eV_per_atom": 4.59, "band_gap_eV": 0.0, "states_at_fermi_level_per_eV_per_atom": 0.62, "unenhanced_sommerfeld_coefficient_mJ_per_K2_per_mol_of_atoms": 1.45, "density_g_per_cm3": 9.44, "volume_Å3_per_atom": 12.66, "magnetic_order": "none", "formation_energy_with_spin_orbit_eV_per_atom": -0.196, "band_gap_with_spin_orbit_eV": 0.0, "states_at_fermi_level_with_spin_orbit_per_eV_per_atom": 0.61, "dimensions_of_bonding": 3, "is_polar": false, "nearest_neighbours_Å": {"Ni–Ni": 2.59, "Ni–Sb": 2.6, "Zr–Ni": 2.62}, "neighbours": {"Zr": "12 Ni (8 at 2.62 and 4 at 2.63 Å) [cuboctahedron]", "Ni1": "8 Ni at 2.62 Å and 4 Zr at 2.63 Å [cuboctahedron]", "Ni2": "8 Ni (4 at 2.59 and 4 at 2.63 Å) and 4 Sb at 2.61 Å [cuboctahedron]", "Ni3": "8 Ni (4 at 2.59 and 4 at 2.62 Å) and 4 Sb at 2.63 Å [cuboctahedron]", "Ni4": "2 Sb at 2.60 Å, 8 Ni (4 at 2.62 and 4 at 2.63 Å) and 2 Zr at 2.62 Å [cuboctahedron]", "Sb": "12 Ni (4 at 2.60, 4 at 2.61 and 4 at 2.63 Å) [cuboctahedron]"}, "shortest_distances_of_other_pairs_Å": {"Sb–Sb": 3.66, "Zr–Sb": 3.68, "Zr–Zr": 3.71}, "lowest_mixture_of_other_formulas": [{"formula": "Ni", "share_of_atoms": 0.583}, {"formula": "Zr3Ni4Sb4", "space_group": "I-42m", "share_of_atoms": 0.306, "formation_energy_eV_per_atom": -0.731, "structure_is_from": "OQMD"}, {"formula": "NiSb", "space_group": "P6_3/mmc", "share_of_atoms": 0.111, "formation_energy_eV_per_atom": -0.255, "structure_is_from": "the Materials Project"}], "energy_above_that_mixture_meV_per_atom": 54}, "structure": {"cell": {"a": 3.714, "c": 11.009}, "sites": [["Zr", "1a", 0, 0, 0], ["Ni", "1c", 0.5, 0.5, 0], ["Ni", "2e", 0, 0.5, 0.5], ["Ni", "2h", 0.5, 0.5, 0.336], ["Ni", "4i", 0, 0.5, 0.1683], ["Sb", "2g", 0, 0, 0.3339]], "relaxed_in": "r²SCAN", "before_relaxation": {"source": "a calculated one from the Alexandria database", "space_group": "P4/mmm", "cell": {"a": 3.751, "c": 11.158}, "sites": [["Zr", "1a", 0, 0, 0], ["Ni", "1c", 0.5, 0.5, 0], ["Ni", "2e", 0, 0.5, 0.5], ["Ni", "2h", 0.5, 0.5, 0.3361], ["Ni", "4i", 0, 0.5, 0.1681], ["Sb", "2g", 0, 0, 0.3338]]}}, "notes_on_the_results": {"notes": ["The relaxed crystal is itself among the listed phases, one from Alexandria.", "No lower state came from starting with parallel or opposed spins."]}, "run_times": {"relaxation_and_ground_state": ["The learned potential PET-OMat, first guess at the structure, which DFT may not use (12 atoms): 8 s on 4 vCPUs (AMD EPYC).", "r²SCAN single point, 10 runs (12 atoms): from 9 s (196 k-points, light settings) to 39 s (196 k-points, spin-polarised, light settings) on 4 vCPUs (AMD EPYC), summing to 3.5 min.", "r²SCAN single point, 2 runs (24 atoms, spin-polarised, light settings): 19 s (98 k-points) and 32 s (100 k-points) on 16 vCPUs (AMD EPYC).", "r²SCAN relaxation (12 atoms, 256 k-points, 7 steps): 10 s on 16 vCPUs (AMD EPYC).", "r²SCAN single point with band energies (12 atoms, 288 k-points, bands at 149 k-points): 17 s on 16 vCPUs (AMD EPYC).", "r²SCAN single point with density of states (12 atoms, 128 k-points, 1,024-point k-mesh for the density of states): 22 s on 4 vCPUs (AMD EPYC).", "r²SCAN+SOC single point with density of states (12 atoms, 128 k-points, 1,024-point k-mesh for the density of states): 33 s on 16 vCPUs (AMD EPYC).", "Together these used 45 vCPU-minutes."]}}